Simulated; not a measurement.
{"formula": "NiSeO4·H2O", "space_group": "C2/c", "property": "lattice thermal conductivity", "of": {"temperature_K": 300}, "method": {"name": "the phonons' Boltzmann equation with three-phonon, four-phonon and isotope scattering but none by spins, and wave-like tunnelling between branches, on forces from r²SCAN+U", "program": "The DFT code, phono3py 4.13 and FourPhonon 1.3, with our own scripts for the force constants", "known_error": "In our test of r²SCAN near 300 K on 44 crystals that are bonded in three dimensions, it lay typically 13% above single crystals' measured values and 50% above polycrystals', and one in ten was off by a factor of 2. None of those was a metal or a magnet, or held hydrogen."}, "notes": ["The crystal is taken as perfectly ordered, and any mixing of its elements on one kind of site, as in a solid solution, would usually lower the conductivity, and greatly if their masses differ widely.", "The conductivity is a mean over directions, for the perfect lattice as it is at 0 K, whether or not that survives to this temperature.", "The force constants were fitted to the forces in 40 randomly displaced supercells, with Born charges found by perturbation theory with PBEsol+U, on the crystal as relaxed in that, with a U of 6.2 eV on Ni.", "The forces are those of the antiferromagnetic state that was calculated, at 0 K. Heat that the spins carry is left out, and so is their scattering of phonons. That scattering would lower the lattice's part, above all where the spins are disordered. In our test at 300 K, MnF₂, MnO and MnTe, and NiO and Fe₂O₃ with a U, came out at 0.7 to 1.4 times their measured conductivities, but Cr₂O₃ at 3.4 times.", "The strongest bonds set the cubic forces' share, which says little of a loosely held atom.", "The carriers' medians are weighted by the heat that each mode carries, and that of the free path needn't be the product of the other two. These medians follow whichever modes still carry the heat, so more scattering can raise them.", "Branches are counted from the lowest at each wavevector.", "The phonons' mesh has 350 wavevectors, and a listed mode's share of the heat is that of all its equivalent wavevectors together. The modes nearest Γ also stand for the longer waves that the mesh misses, so their shares, and those of the lowest frequencies, depend on the mesh. The four-phonon rates are sampled at random, so the lifetime and share of a mode that is scattered mostly that way can be far off.", "Tunnelling between branches is in the conductivity, and is left out of the shares of the heat and of the medians.", "Hydrogen's zero-point motion is large, and its effect on the force constants is left out. In our test, r²SCAN gave LiH 1.5 times its measured conductivity, and NaH 3 times a pressed pellet's.", "An element's sites are numbered in the order in which the structure lists them.", "The heat capacity and the diffusivity too are the vibrations' alone.", "Wavevectors q are in the reciprocal axes of the conventional cell.", "The remaining notes are on the crystal's structure and ground state.", "In our tests on oxides of divalent Mn or Ni, the gap in r²SCAN with a U was mostly too narrow, by up to 1.8 eV.", "r²SCAN+U can choose the wrong magnetic order, or give one to a crystal that really has none."], "caution": "The crystal's structure or ground state is in some doubt; see the notes after the results.", "structure": {"cell": {"a": 6.925, "b": 8.039, "c": 7.558, "beta": 117.49}, "sites": [["Ni", "4a", 0, 0, 0], ["H", "8f", 0.1295, 0.1973, 0.2995], ["Se", "4e", 0, 0.6656, 0.25], ["O", "4e", 0, 0.1237, 0.25], ["O", "8f", 0.1229, 0.2165, 0.6523], ["O", "8f", 0.1851, 0.4489, 0.9256]], "relaxed_in": "r²SCAN+U (U = 2.4 eV on Ni)", "starting_structure": "a calculated one from the Materials Project"}, "values": {"conductivity_W_per_m_K": 4.4, "conductivity_by_axis_W_per_m_K": {"a": 5.1, "b": 4.5, "c": 3.2}, "principal_conductivities_W_per_m_K": [3.2, 4.5, 5.5], "isotopically_pure_conductivity_W_per_m_K": 4.4, "conductivity_in_100_nm_grains_W_per_m_K": 3.3, "conductivity_by_axis_within_one_100_nm_grain_W_per_m_K": {"a": 3.9, "b": 3.4, "c": 2.3}, "frequency_below_which_heat_is_carried_in_100_nm_grains_cm-1": {"50%": 72, "90%": 186}, "percent_of_heat_by_the_lowest_three_branches_in_100_nm_grains": 70, "lattice_thermal_diffusivity_mm2_per_s": 1.8, "isochoric_heat_capacity_MJ_per_m3_K": 2.45, "heat_carriers": {"median_free_path_nm": 24, "median_speed_km_per_s": 2.7, "median_lifetime_ps": 8.4, "percent_of_heat_capacity_that_carries_half_the_heat": 1.2}, "frequency_below_which_heat_is_carried_cm-1": {"50%": 59, "90%": 154}, "percent_of_heat_by_frequency_cm-1": {"0 to 25": 5, "25 to 50": 35, "50 to 75": 24, "75 to 100": 15, "100 to 125": 7, "125 to 150": 4, "150 to 175": 2, "175 to 200": 1, "200 to 225": 1, "225 to 250": 1, "over 250": 4}, "percent_of_heat_by_branch": {"1": 25, "2": 29, "3": 23, "4": 5, "5": 3, "6": 2, "7 to 54": 13}, "modes_that_carry_the_most_heat": [{"branch": 3, "at": "q = (0, 1/5, 0)", "equivalent_wavevectors": 2, "frequency_cm-1": 41, "speed_km_per_s": 4.8, "lifetime_ps": 25, "percent_of_heat": 3.3}, {"branch": 3, "at": "q = (1/7, 0, −1/7)", "equivalent_wavevectors": 2, "frequency_cm-1": 37, "speed_km_per_s": 5.1, "lifetime_ps": 26, "percent_of_heat": 3.3}, {"branch": 3, "at": "q = (0, 0, 1/5)", "equivalent_wavevectors": 2, "frequency_cm-1": 47, "speed_km_per_s": 4.7, "lifetime_ps": 25, "percent_of_heat": 3.3}, {"branch": 2, "at": "q = (1/7, 0, 2/35)", "equivalent_wavevectors": 2, "frequency_cm-1": 29, "speed_km_per_s": 3.1, "lifetime_ps": 43, "percent_of_heat": 2.5}, {"branch": 2, "at": "q = (1/7, 0, −1/7)", "equivalent_wavevectors": 2, "frequency_cm-1": 25, "speed_km_per_s": 3.1, "lifetime_ps": 50, "percent_of_heat": 2.4}, {"branch": 1, "at": "q = (1/7, 1/5, −1/7)", "equivalent_wavevectors": 4, "frequency_cm-1": 29, "speed_km_per_s": 2.6, "lifetime_ps": 34, "percent_of_heat": 2.2}, {"branch": 2, "at": "q = (0, 1/5, 0)", "equivalent_wavevectors": 2, "frequency_cm-1": 25, "speed_km_per_s": 3.0, "lifetime_ps": 38, "percent_of_heat": 1.9}, {"branch": 2, "at": "q = (1/7, 1/5, −1/7)", "equivalent_wavevectors": 4, "frequency_cm-1": 35, "speed_km_per_s": 3.2, "lifetime_ps": 18, "percent_of_heat": 1.9}], "heat_capacity_weighted_anharmonic_linewidth_percent_of_frequency": 2.6, "cubic_forces_at_classical_thermal_displacements_percent_of_harmonic": 17, "four_phonon_percent_of_heat_carrying_phonons_scattering": 23, "tunnelling_percent_of_conductivity": 8}, "ground_state": {"method": "r²SCAN+U", "program": "dft", "energy_above_hull_meV_per_atom": 0, "magnetic_order": "antiferromagnetic"}, "notes_on_the_results": {"notes": ["The direction of the lowest principal value lies 1° from c.", "The conductivity would be 35% higher without four-phonon scattering, and unchanged in the relaxation-time approximation.", "Our own correction for the longest sound waves, which phono3py's mesh samples poorly, gives 14% of the conductivity.", "The grains' walls are taken to scatter every phonon. The conductivity in grains includes 0.37 W/(m K) of tunnelling, which was calculated again with the walls' scattering added to the modes' widths. The values by axis within one grain include tunnelling.", "Tunnelling isn't calculated again for the mean values without four-phonon scattering and with one isotope of each element, but is held at 0.37 W/(m K).", "By the fitted force constants, the lowest optical mode at Γ is 61 cm⁻¹, with 77% of its kinetic energy on O (57% on O3 and 16% on O2) and 23% on Se; and the lowest mode of the waves that double the cell, at q = (0, 0, 1/2), is 54 cm⁻¹, with 42% of its kinetic energy on O (25% on O3 and 15% on O2), 40% on Se and 17% on Ni. A mode can be low because its atoms are heavy, so these shares needn't show which atom is held most loosely.", "A separate calculation of its harmonic spectrum, by frozen waves, found no imaginary mode at its own wavevectors.", "The remaining notes are on the crystal's structure and ground state.", "Learned potentials relaxed some other structures of this formula and put them higher, and DFT didn't calculate them, so one may still be lower."]}, "run_times": {"this_property": ["Drawing of randomly displaced supercells: 4 s on 4 vCPUs (Intel Xeon).", "r²SCAN+U single point, 44 runs (spin-polarised): from 17 s (108 atoms, 2 k-points) to 1.9 min (180 atoms, 2×2×2 k-mesh) on 16 vCPUs (AMD EPYC), summing to 36 min.", "PBEsol+U single point (36 atoms, 24 k-points, spin-polarised): 17 s on 4 vCPUs (AMD EPYC).", "PBEsol+U single point (36 atoms, 120 k-points, spin-polarised): 18 s on 16 vCPUs (AMD EPYC).", "PBEsol+U relaxation (36 atoms, 24 k-points, spin-polarised, 7 steps): 16 s on 16 vCPUs (AMD EPYC).", "PBEsol+U single point with band energies, 3 runs (36 atoms, 120 k-points, spin-polarised): from 22 s (bands at 11 k-points) to 39 s (bands at 75 k-points) on 16 vCPUs (AMD EPYC), summing to 84 s.", "PBEsol+U DFPT permittivity and Born charges with their ground state (36 atoms, 24 k-points, further k-points of its own for the field's response, spin-polarised): 52 s on 16 vCPUs (AMD EPYC).", "phono3py and FourPhonon, phonon Boltzmann transport with three-phonon scattering and randomly sampled four-phonon processes, after a fit of force constants to given forces (18 atoms, 350 three-phonon q-points): 4.9 min on 16 vCPUs (AMD EPYC).", "Together these used 12 vCPU-hours."]}}